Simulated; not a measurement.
{"series": "The Σ17 (410)[001] symmetric tilt boundary in rutile crystals", "what_changes": "the crystal", "about": "These values are gathered from the members' own records, and the series may have further members that aren't given here. A pair of members is compared in the methods that have both. The methods disagree on it if two put it in opposite orders, each by more than any stated margin, and it's otherwise too close to tell if one is within that margin. Signs are counted likewise. A percentage is null where the mean size is within the margin. Agreement between methods doesn't show that they're right.", "quantities": [{"quantity": "the boundary's energy, in J/m²", "methods_and_checks": [{"for": ["SnO2"], "about": "DFT at 0 K in the DFT code, on the lowest form that a search with potentials found, but for any that was set aside. r²SCAN relaxed it, and HSE06 and PBEsol are single points, scaled to their own bulk volumes. The boundary has the crystal's own composition. The parted faces keep the boundary's repeat, with no larger reconstruction, and may keep part of the boundary. A larger repeat or a further search may find a weaker cut. Too few measurements could be compared to pass or fail our energies of oxides' boundaries. The mean error of r²SCAN was 0.83 J/m² for 2 loosely measured polycrystals, MgO and Al₂O₃ (45% of their size). Two or three ordered boundaries stood for each."}, {"for": ["TiO2"], "about": "DFT at 0 K in the DFT code, on the lowest form that a search with potentials found, but for any that was set aside. r²SCAN relaxed it, and HSE06 and PBEsol are single points, scaled to their own bulk volumes. The boundary has the crystal's own composition. The parted faces keep the boundary's repeat, or a small multiple of it, with no larger reconstruction, and may keep part of the boundary. A larger repeat or a further search may find a weaker cut. Too few measurements could be compared to pass or fail our energies of oxides' boundaries. The mean error of r²SCAN was 0.83 J/m² for 2 loosely measured polycrystals, MgO and Al₂O₃ (45% of their size). Two or three ordered boundaries stood for each."}], "members": [{"member": "SnO2", "note": "Few or none of the search's random starts led straight to this form, so a lower one may well exist. The grains are distorted even in their middles (an atom's neighbours lie up to 0.14 Å from their places), so the two boundaries interact. ", "r²SCAN": 1.621, "HSE06": 1.612, "PBEsol": 1.423}, {"member": "TiO2", "note": "In our r²SCAN runs a stack of (101) twins, which is the α-PbO₂ structure, lies below rutile, so a boundary can gain by growing it.", "r²SCAN": 1.171, "HSE06": 1.057, "PBEsol": 1.057}], "agreement": {"margin": 0.02, "all methods": {"on_each_member's_sign": {"agree": 2, "disagree": 0}, "on_each_pair's_order": {"agree": 1, "disagree": 0}}, "HSE06 against r²SCAN": {"on_each_member's_sign": {"agree": 2, "disagree": 0}, "on_each_pair's_order": {"agree": 1, "disagree": 0}, "mean_difference": -0.0615, "mean_absolute_difference_as_percent_of_the_mean_size": 4.4, "mean_absolute_difference_in_changes_between_members_as_percent_of_their_mean_size": 23.3}, "PBEsol against r²SCAN": {"on_each_member's_sign": {"agree": 2, "disagree": 0}, "on_each_pair's_order": {"agree": 1, "disagree": 0}, "mean_difference": -0.156, "mean_absolute_difference_as_percent_of_the_mean_size": 11.2, "mean_absolute_difference_in_changes_between_members_as_percent_of_their_mean_size": 18.7}}}, {"quantity": "the work of separation, in J/m²", "methods_and_checks": [{"for": ["SnO2"], "about": "DFT at 0 K in the DFT code, on the lowest form that a search with potentials found, but for any that was set aside. r²SCAN relaxed it, and HSE06 and PBEsol are single points, scaled to their own bulk volumes. The boundary has the crystal's own composition. The parted faces keep the boundary's repeat, with no larger reconstruction, and may keep part of the boundary. A larger repeat or a further search may find a weaker cut. Too few measurements could be compared to pass or fail our energies of oxides' boundaries. The mean error of r²SCAN was 0.83 J/m² for 2 loosely measured polycrystals, MgO and Al₂O₃ (45% of their size). Two or three ordered boundaries stood for each."}, {"for": ["TiO2"], "about": "DFT at 0 K in the DFT code, on the lowest form that a search with potentials found, but for any that was set aside. r²SCAN relaxed it, and HSE06 and PBEsol are single points, scaled to their own bulk volumes. The boundary has the crystal's own composition. The parted faces keep the boundary's repeat, or a small multiple of it, with no larger reconstruction, and may keep part of the boundary. A larger repeat or a further search may find a weaker cut. Too few measurements could be compared to pass or fail our energies of oxides' boundaries. The mean error of r²SCAN was 0.83 J/m² for 2 loosely measured polycrystals, MgO and Al₂O₃ (45% of their size). Two or three ordered boundaries stood for each."}], "members": [{"member": "SnO2", "note": "Few or none of the search's random starts led straight to this form, so a lower one may well exist. The grains are distorted even in their middles (an atom's neighbours lie up to 0.14 Å from their places), so the two boundaries interact. ", "r²SCAN": 1.57, "HSE06": 1.3, "PBEsol": 1.36}, {"member": "TiO2", "note": "In our r²SCAN runs a stack of (101) twins, which is the α-PbO₂ structure, lies below rutile, so a boundary can gain by growing it.", "r²SCAN": 0.7, "HSE06": 0.5, "PBEsol": 0.59}], "agreement": {"margin": 0.04, "all methods": {"on_each_member's_sign": {"agree": 2, "disagree": 0}, "on_each_pair's_order": {"agree": 1, "disagree": 0}}, "HSE06 against r²SCAN": {"on_each_member's_sign": {"agree": 2, "disagree": 0}, "on_each_pair's_order": {"agree": 1, "disagree": 0}, "mean_difference": -0.235, "mean_absolute_difference_as_percent_of_the_mean_size": 20.7, "mean_absolute_difference_in_changes_between_members_as_percent_of_their_mean_size": 8.0}, "PBEsol against r²SCAN": {"on_each_member's_sign": {"agree": 2, "disagree": 0}, "on_each_pair's_order": {"agree": 1, "disagree": 0}, "mean_difference": -0.16, "mean_absolute_difference_as_percent_of_the_mean_size": 14.1, "mean_absolute_difference_in_changes_between_members_as_percent_of_their_mean_size": 11.5}}}, {"quantity": "the excess volume, in Å³/Å²", "methods_and_checks": [{"for": ["SnO2"], "about": "DFT at 0 K in the DFT code, on the lowest form that a search with potentials found, but for any that was set aside. r²SCAN relaxed it, and HSE06 and PBEsol are single points, scaled to their own bulk volumes. The boundary has the crystal's own composition. The parted faces keep the boundary's repeat, with no larger reconstruction, and may keep part of the boundary. A larger repeat or a further search may find a weaker cut. Too few measurements could be compared to pass or fail our energies of oxides' boundaries. The mean error of r²SCAN was 0.83 J/m² for 2 loosely measured polycrystals, MgO and Al₂O₃ (45% of their size). Two or three ordered boundaries stood for each."}, {"for": ["TiO2"], "about": "DFT at 0 K in the DFT code, on the lowest form that a search with potentials found, but for any that was set aside. r²SCAN relaxed it, and HSE06 and PBEsol are single points, scaled to their own bulk volumes. The boundary has the crystal's own composition. The parted faces keep the boundary's repeat, or a small multiple of it, with no larger reconstruction, and may keep part of the boundary. A larger repeat or a further search may find a weaker cut. Too few measurements could be compared to pass or fail our energies of oxides' boundaries. The mean error of r²SCAN was 0.83 J/m² for 2 loosely measured polycrystals, MgO and Al₂O₃ (45% of their size). Two or three ordered boundaries stood for each."}], "members": [{"member": "SnO2", "note": "Few or none of the search's random starts led straight to this form, so a lower one may well exist. The grains are distorted even in their middles (an atom's neighbours lie up to 0.14 Å from their places), so the two boundaries interact. ", "r²SCAN": 0.31}, {"member": "TiO2", "note": "In our r²SCAN runs a stack of (101) twins, which is the α-PbO₂ structure, lies below rutile, so a boundary can gain by growing it.", "r²SCAN": 0.87}]}]}